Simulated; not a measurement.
{"formula": "KMnCrCl6", "space_group": "P-31c", "property": "relaxed structure and formation energy", "method": {"name": "r²SCAN+U+rVV10 (U = 1.7 eV on Mn and 1 eV on Cr)", "program": "dft", "known_error": "On oxides and halides with a U in our tests, it missed measured formation enthalpies by 0.03 eV per atom and volumes by 2% on average. Its competing phases and elements may have used any of our builds. Put on one zero, their energies agreed within 0.13 meV per atom in nine of ten, but about one magnetic run in fifty ended in another state."}, "notes": ["A learned potential took the relaxation's first steps, and DFT finished it. No distortion of lower symmetry was looked for, except any that an order of spins or orbitals brings, so the crystal may be unstable against one.", "The hull is built from a list of measured and predicted phases of these elements, in the same method. Most of those were relaxed by a learned potential and then loosely by DFT, which in a few left the potential's cell as it was.", "The energies of the metals with a U, and of O₂, F₂ and Cl₂, each have a shift that is fitted to measured formation enthalpies.", "The formation energy is relative to bcc K, Mn's fitted energy, Cr's fitted energy and Cl₂'s fitted energy.", "Our list of phases has no other structure of this formula, so none was compared.", "In our tests on five chlorides and bromides, the gap in r²SCAN with a U was up to 1.5 eV too narrow.", "r²SCAN+U+rVV10 can choose the wrong magnetic order, or give one to a crystal that really has none."], "caution": "Some of these results are doubtful; see the notes after them.", "values": {"formation_energy_eV_per_atom": -1.683, "energy_above_hull_meV_per_atom": 18, "band_gap_eV": 2.28, "gap_is_direct": true, "least_direct_gap_eV": 2.28, "density_g_per_cm3": 2.53, "volume_Å3_per_atom": 26.21, "magnetic_order": "ferromagnetic", "kind_of_order_is_decided_in_this_method": false, "net_moment_μB_per_formula_unit": 8.0, "dimensions_of_bonding": 3, "is_polar": false, "nearest_neighbours_Å": {"Cr–Cl": 2.36, "Mn–Cl": 2.53, "K–Cl": 3.07}, "neighbours": {"K": "6 Cl at 3.07 Å [KCl₆ octahedron, angles 82 to 98°]", "Mn": "6 Cl at 2.53 Å [MnCl₆ octahedron, angles 79 to 95°]", "Cr": "6 Cl at 2.36 Å [CrCl₆ octahedron, angles 86 to 95°]", "Cl": "1 Cr at 2.36 Å, 1 Mn at 2.53 Å (Cr–Cl–Mn 97°) and 1 K at 3.07 Å"}, "shortest_distances_of_other_pairs_Å": {"Mn–Cr": 3.67}, "lowest_mixture_of_other_formulas": [{"formula": "KMnCl3", "space_group": "Pnma", "share_of_atoms": 0.556, "formation_energy_eV_per_atom": -1.919, "structure_is_from": "the Materials Project"}, {"formula": "CrCl3", "space_group": "R-3", "share_of_atoms": 0.444, "formation_energy_eV_per_atom": -1.428, "structure_is_from": "the Materials Project"}], "energy_above_that_mixture_meV_per_atom": 18}, "structure": {"cell": {"a": 6.36, "c": 13.467}, "sites": [["K", "2b", 0, 0, 0], ["Mn", "2c", "1/3", "2/3", 0.25], ["Cr", "2d", "2/3", "1/3", 0.25], ["Cl", "12i", 0.0201, 0.377, 0.6479]], "relaxed_in": "r²SCAN+U+rVV10 (U = 1.7 eV on Mn and 1 eV on Cr)", "before_relaxation": {"source": "a calculated one from the Alexandria database", "space_group": "P-31c", "cell": {"a": 6.428, "c": 13.921}, "sites": [["K", "2b", 0, 0, 0], ["Mn", "2c", "1/3", "2/3", 0.25], ["Cr", "2d", "2/3", "1/3", 0.25], ["Cl", "12i", 0.0196, 0.3808, 0.6513]]}}, "notes_on_the_results": {"notes": ["Through its 6 Cl, Mn shares edges with 3 Cr. Through its 6 Cl, Cr shares edges with 3 Mn. That count leaves out K.", "The magnetic order is undecided, since the lowest states are too close to rank with confidence.", "Occupations of the d shells' natural orbitals, out of 1 for each spin, with U = 1 eV on Cr and 1.7 eV on Mn: Mn, majority 1.00 × 5 and minority 0.09 × 2, 0.02 × 3; Cr, majority 0.98 × 3, 0.37 × 2 and minority 0.25 × 2, 0.08 × 3.", "The band gap is direct, at a point near k = (0.66, −0.32, 0.26). Both edges of the gap belong to the majority spin. The conduction bands are as low at a point near k = (0.29, 0.29, 0.22), to within 0.01 eV. Here k is in the reciprocal axes of the conventional cell."]}, "run_times": {"relaxation_and_ground_state": ["The learned potential PET-OMat, first guess at the structure, which DFT may not use (18 atoms): 8 s on 4 vCPUs (Intel Xeon).", "r²SCAN+U+rVV10 single point, 7 runs (18 atoms, spin-polarised): from 16 s (32 k-points, light settings) to 31 s (18 k-points, light settings) on 4 vCPUs, summing to 2.4 min.", "r²SCAN+U+rVV10 single point, 14 runs (spin-polarised): from 10 s (36 atoms, 16 k-points, light settings) to 1.9 min (72 atoms, 24 k-points) on 16 vCPUs, summing to 6.3 min.", "r²SCAN+U+rVV10 relaxation (18 atoms, 32 k-points, spin-polarised, 6 steps): 11 s on 16 vCPUs (AMD EPYC).", "r²SCAN+U+rVV10 single point with band energies, 3 runs (18 atoms, 96 k-points, spin-polarised): from 18 s (bands at 40 k-points) to 18 s (bands at 24 k-points) on 16 vCPUs (AMD EPYC), summing to 54 s.", "Together these used 2.1 vCPU-hours."]}}